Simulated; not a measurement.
{"formula": "TbTiSi", "space_group": "P4/nmm", "property": "phonon-limited electrical resistivity", "method": {"name": "An attempt at harmonic phonons and their coupling to the electrons by linear response in r²SCAN, without spin–orbit coupling, and then at the Boltzmann equation, whose result our own script scales to the converged plasma energy", "program": "our DFT code", "known_error": "In our tests it gave 0.35 to 1.6 times the measured resistivities of 37 compounds, and typically 0.85 times, but no crystal in those tests has 4f moments."}, "notes": ["Spin fluctuations are left out, and if they are strong here they would add to the resistivity. The 4f moments of Tb, which would scatter the carriers too, are left out.", "The remaining notes are on the crystal's structure and ground state.", "Tb is calculated as trivalent, with its 4f electrons held in the core, so their moment and levels are left out. Its PAW file is pslibrary's, regenerated with an added f projector that was set by agreement with VASP.", "r²SCAN can give a metal moments that are too large, or that the real one lacks, and can choose the wrong order."], "caution": "Some of these results are doubtful; see the notes after them.", "values": {"resistivity_300K_microohm_cm": null}, "structure": {"origin_choice": 2, "cell": {"a": 4.021, "c": 7.707}, "sites": [["Tb", "2c", 0.25, 0.25, 0.3487], ["Ti", "2a", 0.75, 0.25, 0], ["Si", "2c", 0.25, 0.25, 0.7658]], "relaxed_in": "r²SCAN", "starting_structure": "a measured one from the Crystallography Open Database"}, "ground_state": {"method": "r²SCAN", "program": "our DFT code", "energy_above_hull_meV_per_atom": 0, "magnetic_order_without_4f_moments": "ferrimagnetic"}, "notes_on_the_results": {"notes": ["No value is given. The ground state has moments, which a run in PBEsol didn't keep, and this calculation is of the crystal without them.", "The run for the linear response has 2.6 times as many states at the Fermi level as the ground state's, so its coupling could be that of another state. Relaxed again, its volume is 0.5% smaller and its cell's proportions change by 3%. The run's numbers follow all the same. They may be far off.", "Our DFT code relaxed the crystal again in r²SCAN, where its volume is 0.5% smaller and its cell's proportions change by 3%. Linear response gave its harmonic phonons and their coupling to the electrons, on a mesh that stands for a supercell 11 Å wide. The electrons' smearing of 0.4 eV, with which the phonons were calculated, can hide a weak charge-density wave. For the sums over the Fermi surface, the phonons and their coupling were interpolated onto a much denser mesh.", "By the Boltzmann equation, phonons give a perfect crystal 77.3 μΩ cm at 300 K, as the inverse of its mean conductivity. It is 63.0 in the plane of a and b, and 141 along c.", "Carriers, in r²SCAN: a plasma energy of 2.60 eV, 1.06 states per eV per atom at the Fermi level, and a root mean square speed of 0.22 × 10⁶ m/s. The plasma energy is a root mean square over directions. It is 2.86 in the plane of a and b, and 1.97 along c. The density of states is averaged over much less than 0.1 eV, and a mean over that range differs from it.", "Scattering: λ = 0.46, and λ_tr = 0.51 with each collision counted by how much it turns the current. Half of λ_tr comes from phonons under 19.6 meV. The lifetime, by Drude's formula, is 9.39 fs.", "In μΩ cm, the resistivity is 1207 λ_tr over the square of the plasma energy in eV, times 0.94 for how fully 300 K excites the phonons, and times 0.90 for the rest: the current favours the states that scatter least, and the bands change within kT of the Fermi level. With only the temperature and the phonons' excitation changed, as in Ziman's formula, it rises by 0.375% per K at 300 K, and falls to 10.6 μΩ cm at 77 K, where that formula errs high. Half of the resistivity at 77 K comes from phonons under 13.0 meV.", "The mean free path, weighted by the current, is 2.61 nm. That is so short that a real crystal's resistivity would begin to saturate, below this value. A square wire 8 nm wide along a, the best of three directions at right angles, would have 78.0 μΩ cm, if its walls scatter every electron diffusely. Wires in other directions may differ: in our two tests on cubic metals, they gave up to 7% more in NiAl, and about twice as much in ReO₃.", "By Drude's formula, the resistivity is scaled from the plasma energy on the Fermi surface's mesh to the converged one. The mean free path isn't scaled, and its change with the mesh isn't given. With an eighth of the points on the mesh for the Fermi surface, the resistivity comes out 4% lower, and changes by up to 10% along single directions, and the wire's differs by 9%. That is usually mostly the coarser mesh's own error, and no error bar. The full mesh's density of states is within 3% of the converged one. The phonons' own mesh wasn't refined. At q = (0, 0, 0.5), q = (0.5, 0, 0.5) and q = (0.5, 0.5, 0.5) in the reciprocal axes of the cell that is given, where a distortion would double the primitive cell, the phonons are merely interpolated, so an instability there could be missed."]}, "run_times": {"this_property": ["Our DFT code, r²SCAN single point, 2 runs (6 atoms): 3 s (64 k-points) and 16 s (720 k-points) on 4 vCPUs.", "Our DFT code, r²SCAN relaxation (6 atoms, 294 k-points, 5 steps): 6 s on 4 vCPUs (AMD EPYC 9R45).", "Our DFT code, r²SCAN DFPT electron–phonon coupling with its ground state, Boltzmann resistivity and Eliashberg equations (6 atoms, 216 k-points, 8-point q-mesh, 4,096-point fine k- and q-mesh): 13 min on 16 vCPUs (AMD EPYC).", "Together these used 3.4 vCPU-hours."]}}